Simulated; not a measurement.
{"material": "amorphous Hf₀.₉P₀.₁O₂.₀₅ on GaN", "family": "amorphous insulators on GaN and silicon carbide", "design": {"channel": "GaN", "host": "Hf", "guest": "P", "share": 0.1, "nitrogen": 0}, "what": "one periodic stack of amorphous Hf₀.₉P₀.₁O₂.₀₅ and GaN(0001), with two interfaces", "formula": "Ga120Hf32H18N120O83P4", "method": "Quenched from the melt with the learned potential PET-MAD, and partly relaxed in r²SCAN with the channel's inner planes held. The barriers use this stack's line-up, HSE06 edges for the channel, and dielectric-dependent PBE0 edges for the vibrating glass. The channel is two mirrored halves, whose backs are capped with hydrogen and face each other across a gap.", "check_against_measurements": {"summary": "Barriers for holes were compared with 18 photoemission values from three groups, mostly of simple oxides on GaN. A change of insulator within one group's values was 0.63 eV off, against 1.03 eV for predicting no change, but among the metal oxides alone it was hardly better than predicting no change. Barriers for electrons failed the same check (1.6 eV off, no better than no change), and oxynitrides, the interface's own dipole and the other properties are unchecked.", "properties": {"barrier for holes": {"bar": "missed, with an error in a change of 0.63 eV, where 0.5 was allowed and predicting no change gives 1.03", "least_change_taken_as_resolved": "0.65 eV"}}, "failed": {"barrier for electrons": "an error in a change of 1.63 eV, against a bar of 0.50 and 1.60 for predicting no change"}}, "known_limit": "Against 12 measured cases on GaN and SiC, ten of this method's conduction edges were within about 0.8 eV, as often high as low. MgO's was about 3 eV too low, and that of an oxide of Al and Ti 1.5 eV too high. So a change in the barrier for electrons between insulators was no better than predicting none.", "caveats": ["By our own rule, a cell is partly crystallised if its cations' strongest Bragg peak is over half a perfect crystal's. Glassy ones have 0.15 to 0.4 of it, and some lie between.", "The hybrid's gaps of these glasses can miss those of real films by about 2 eV either way. Silica's is 9.9 eV against a measured 8.9 (Afanas'ev and Stesmans, 2000), and MgO's barriers on GaN are 2.3 eV for holes and 0.1 for electrons, against a measured 1.2 and 2.8 (Supardan and colleagues, 2019)."], "against_photoemission": "This very pair wasn't compared. In the check's HfO₂ on GaN, the barrier for holes is 0.31 eV above the median of 2 series of measurements (whose values span 1.3 eV). This design may miss by another amount.", "quench_ps": 13.8, "partly_crystallised": false, "strongest_bragg_peak_of_the_cations": 0.272, "barriers_ev": {"electrons": 2.444, "holes": 0.797}, "r2scan_gap_at_one_k_point_ev": 2.368, "largest_force_left_ev_angstrom": 0.076, "structure_from_learned_potential": {"lattice_angstrom": [[9.567, 5.524, 0.0], [-9.567, 5.524, 0.0], [0.0, 0.0, 46.032]], "sites_fractional": [["Ga", 0.9958, 0.5006, 0.6072], ["Ga", 0.1714, 0.842, 0.6058], ["Ga", 0.9984, 0.0009, 0.6098], ["Ga", 0.1557, 0.3293, 0.6105], ["Ga", 0.3231, 0.6663, 0.6111], ["Ga", 0.3318, 0.1716, 0.6077], ["Ga", 0.4999, 0.5096, 0.6092], ["Ga", 0.6638, 0.834, 0.6115], ["Ga", 0.5, 0.0036, 0.607], ["Ga", 0.663, 0.3362, 0.6095], ["Ga", 0.8278, 0.6688, 0.6096], ["Ga", 0.8278, 0.166, 0.6103], ["N", 0.1626, 0.669, 0.5948], ["N", 0.3371, 0.0083, 0.5934], ["N", 0.1629, 0.1675, 0.5952], ["N", 0.3252, 0.4998, 0.5976], ["N", 0.4946, 0.83, 0.5969], ["N", 0.4971, 0.3403, 0.595], ["N", 0.6661, 0.673, 0.595], ["N", 0.8301, 0.0001, 0.5967], ["N", 0.6663, 0.1711, 0.595], ["N", 0.8306, 0.504, 0.5958], ["N", 0.9976, 0.8337, 0.5954], ["N", 0.9928, 0.3318, 0.5951], ["Ga", 0.1667, 0.6667, 0.5526], ["Ga", 0.3343, 0.0017, 0.5518], ["Ga", 0.166, 0.1667, 0.5531], ["Ga", 0.3319, 0.4997, 0.554], ["Ga", 0.4994, 0.8319, 0.5537], ["Ga", 0.4999, 0.3344, 0.553], ["Ga", 0.6668, 0.6678, 0.553], ["Ga", 0.8328, 0.9998, 0.5538], ["Ga", 0.6675, 0.1679, 0.5529], ["Ga", 0.8327, 0.5007, 0.5531], ["Ga", 0.999, 0.8333, 0.553], ["Ga", 0.999, 0.3323, 0.553], ["N", 0.0, 0.5, 0.5392], ["N", 0.1667, 0.8333, 0.5392], ["N", 0.0, 0.0, 0.5392], ["N", 0.1667, 0.3333, 0.5392], ["N", 0.3333, 0.6667, 0.5392], ["N", 0.3333, 0.1667, 0.5392], ["N", 0.5, 0.5, 0.5392], ["N", 0.6667, 0.8333, 0.5392], ["N", 0.5, 0.0, 0.5392], ["N", 0.6667, 0.3333, 0.5392], ["N", 0.8333, 0.6667, 0.5392], ["N", 0.8333, 0.1667, 0.5392], ["Ga", 0.0, 0.5, 0.4967], ["Ga", 0.1667, 0.8333, 0.4967], ["Ga", 0.0, 0.0, 0.4967], ["Ga", 0.1667, 0.3333, 0.4967], ["Ga", 0.3333, 0.6667, 0.4967], ["Ga", 0.3333, 0.1667, 0.4967], ["Ga", 0.5, 0.5, 0.4967], ["Ga", 0.6667, 0.8333, 0.4967], ["Ga", 0.5, 0.0, 0.4967], ["Ga", 0.6667, 0.3333, 0.4967], ["Ga", 0.8333, 0.6667, 0.4967], ["Ga", 0.8333, 0.1667, 0.4967], ["N", 0.1667, 0.6667, 0.4828], ["N", 0.3333, 1.0, 0.4828], ["N", 0.1667, 0.1667, 0.4828], ["N", 0.3333, 0.5, 0.4828], ["N", 0.5, 0.8333, 0.4828], ["N", 0.5, 0.3333, 0.4828], ["N", 0.6667, 0.6667, 0.4828], ["N", 0.8333, 1.0, 0.4828], ["N", 0.6667, 0.1667, 0.4828], ["N", 0.8333, 0.5, 0.4828], ["N", 0.0, 0.8333, 0.4828], ["N", 1.0, 0.3333, 0.4828], ["Ga", 0.1667, 0.6667, 0.4403], ["Ga", 0.3333, 1.0, 0.4403], ["Ga", 0.1667, 0.1667, 0.4403], ["Ga", 0.3333, 0.5, 0.4403], ["Ga", 0.5, 0.8333, 0.4403], ["Ga", 0.5, 0.3333, 0.4403], ["Ga", 0.6667, 0.6667, 0.4403], ["Ga", 0.8333, 1.0, 0.4403], ["Ga", 0.6667, 0.1667, 0.4403], ["Ga", 0.8333, 0.5, 0.4403], ["Ga", 0.0, 0.8333, 0.4403], ["Ga", 1.0, 0.3333, 0.4403], ["N", 0.0, 0.5, 0.4264], ["N", 0.1667, 0.8333, 0.4264], ["N", 0.0, 0.0, 0.4264], ["N", 0.1667, 0.3333, 0.4264], ["N", 0.3333, 0.6667, 0.4264], ["N", 0.3333, 0.1667, 0.4264], ["N", 0.5, 0.5, 0.4264], ["N", 0.6667, 0.8333, 0.4264], ["N", 0.5, 0.0, 0.4264], ["N", 0.6667, 0.3333, 0.4264], ["N", 0.8333, 0.6667, 0.4264], ["N", 0.8333, 0.1667, 0.4264], ["Ga", 0.0, 0.5, 0.3838], ["Ga", 0.1667, 0.8333, 0.3838], ["Ga", 0.0, 0.0, 0.3838], ["Ga", 0.1667, 0.3333, 0.3838], ["Ga", 0.3333, 0.6667, 0.3838], ["Ga", 0.3333, 0.1667, 0.3838], ["Ga", 0.5, 0.5, 0.3838], ["Ga", 0.6667, 0.8333, 0.3838], ["Ga", 0.5, 0.0, 0.3838], ["Ga", 0.6667, 0.3333, 0.3838], ["Ga", 0.8333, 0.6667, 0.3838], ["Ga", 0.8333, 0.1667, 0.3838], ["N", 0.1667, 0.6667, 0.3699], ["N", 0.3333, 1.0, 0.3699], ["N", 0.1667, 0.1667, 0.3699], ["N", 0.3333, 0.5, 0.3699], ["N", 0.5, 0.8333, 0.3699], ["N", 0.5, 0.3333, 0.3699], ["N", 0.6667, 0.6667, 0.3699], ["N", 0.8333, 1.0, 0.3699], ["N", 0.6667, 0.1667, 0.3699], ["N", 0.8333, 0.5, 0.3699], ["N", 0.0, 0.8333, 0.3699], ["N", 1.0, 0.3333, 0.3699], ["H", 0.3333, 1.0, 0.3478], ["H", 0.1667, 0.1667, 0.3478], ["H", 0.3333, 0.5, 0.3478], ["H", 0.5, 0.8333, 0.3478], ["H", 0.6667, 0.6667, 0.3478], ["H", 0.6667, 0.1667, 0.3478], ["H", 0.8333, 0.5, 0.3478], ["H", 0.0, 0.8333, 0.3478], ["H", 1.0, 0.3333, 0.3478], ["Ga", 0.9981, 0.5021, 0.0008], ["Ga", 0.1664, 0.8344, 0.0016], ["Ga", 0.9978, 0.9966, 0.0016], ["Ga", 0.1629, 0.332, 0.0017], ["Ga", 0.3327, 0.6647, 0.9989], ["Ga", 0.3362, 0.167, 0.0016], ["Ga", 0.4998, 0.5038, 0.9976], ["Ga", 0.6682, 0.8332, 0.0014], ["Ga", 0.4999, 0.9983, 0.9998], ["Ga", 0.6647, 0.332, 0.001], ["Ga", 0.8346, 0.6658, 0.0009], ["Ga", 0.8292, 0.1593, 0.0024], ["N", 0.1666, 0.6657, 0.0136], ["N", 0.3354, 0.9994, 0.0148], ["N", 0.1667, 0.166, 0.0138], ["N", 0.3314, 0.4986, 0.0134], ["N", 0.4992, 0.8314, 0.0136], ["N", 0.5005, 0.338, 0.0133], ["N", 0.6667, 0.6655, 0.0137], ["N", 0.8341, 0.998, 0.0156], ["N", 0.6636, 0.1645, 0.0147], ["N", 0.8304, 0.4982, 0.0146], ["N", 0.9998, 0.8315, 0.0153], ["N", 0.9951, 0.3323, 0.0142], ["Ga", 0.1671, 0.6665, 0.0563], ["Ga", 0.3341, 0.9998, 0.0568], ["Ga", 0.1667, 0.1665, 0.0566], ["Ga", 0.334, 0.5005, 0.056], ["Ga", 0.4997, 0.8332, 0.0562], ["Ga", 0.5005, 0.335, 0.0561], ["Ga", 0.6665, 0.666, 0.0562], ["Ga", 0.8334, 0.9996, 0.0574], ["Ga", 0.6657, 0.1661, 0.0568], ["Ga", 0.833, 0.4999, 0.0568], ["Ga", 0.9999, 0.8328, 0.057], ["Ga", 0.9992, 0.3335, 0.0567], ["N", 0.0, 0.5, 0.0703], ["N", 0.1667, 0.8333, 0.0703], ["N", 0.0, 0.0, 0.0703], ["N", 0.1667, 0.3333, 0.0703], ["N", 0.3333, 0.6667, 0.0703], ["N", 0.3333, 0.1667, 0.0703], ["N", 0.5, 0.5, 0.0703], ["N", 0.6667, 0.8333, 0.0703], ["N", 0.5, 0.0, 0.0703], ["N", 0.6667, 0.3333, 0.0703], ["N", 0.8333, 0.6667, 0.0703], ["N", 0.8333, 0.1667, 0.0703], ["Ga", 0.0, 0.5, 0.1128], ["Ga", 0.1667, 0.8333, 0.1128], ["Ga", 0.0, 0.0, 0.1128], ["Ga", 0.1667, 0.3333, 0.1128], ["Ga", 0.3333, 0.6667, 0.1128], ["Ga", 0.3333, 0.1667, 0.1128], ["Ga", 0.5, 0.5, 0.1128], ["Ga", 0.6667, 0.8333, 0.1128], ["Ga", 0.5, 0.0, 0.1128], ["Ga", 0.6667, 0.3333, 0.1128], ["Ga", 0.8333, 0.6667, 0.1128], ["Ga", 0.8333, 0.1667, 0.1128], ["N", 0.1667, 0.6667, 0.1267], ["N", 0.3333, 1.0, 0.1267], ["N", 0.1667, 0.1667, 0.1267], ["N", 0.3333, 0.5, 0.1267], ["N", 0.5, 0.8333, 0.1267], ["N", 0.5, 0.3333, 0.1267], ["N", 0.6667, 0.6667, 0.1267], ["N", 0.8333, 1.0, 0.1267], ["N", 0.6667, 0.1667, 0.1267], ["N", 0.8333, 0.5, 0.1267], ["N", 0.0, 0.8333, 0.1267], ["N", 1.0, 0.3333, 0.1267], ["Ga", 0.1667, 0.6667, 0.1693], ["Ga", 0.3333, 1.0, 0.1693], ["Ga", 0.1667, 0.1667, 0.1693], ["Ga", 0.3333, 0.5, 0.1693], ["Ga", 0.5, 0.8333, 0.1693], ["Ga", 0.5, 0.3333, 0.1693], ["Ga", 0.6667, 0.6667, 0.1693], ["Ga", 0.8333, 1.0, 0.1693], ["Ga", 0.6667, 0.1667, 0.1693], ["Ga", 0.8333, 0.5, 0.1693], ["Ga", 0.0, 0.8333, 0.1693], ["Ga", 1.0, 0.3333, 0.1693], ["N", 0.0, 0.5, 0.1832], ["N", 0.1667, 0.8333, 0.1832], ["N", 0.0, 0.0, 0.1832], ["N", 0.1667, 0.3333, 0.1832], ["N", 0.3333, 0.6667, 0.1832], ["N", 0.3333, 0.1667, 0.1832], ["N", 0.5, 0.5, 0.1832], ["N", 0.6667, 0.8333, 0.1832], ["N", 0.5, 0.0, 0.1832], ["N", 0.6667, 0.3333, 0.1832], ["N", 0.8333, 0.6667, 0.1832], ["N", 0.8333, 0.1667, 0.1832], ["Ga", 0.0, 0.5, 0.2257], ["Ga", 0.1667, 0.8333, 0.2257], ["Ga", 0.0, 0.0, 0.2257], ["Ga", 0.1667, 0.3333, 0.2257], ["Ga", 0.3333, 0.6667, 0.2257], ["Ga", 0.3333, 0.1667, 0.2257], ["Ga", 0.5, 0.5, 0.2257], ["Ga", 0.6667, 0.8333, 0.2257], ["Ga", 0.5, 0.0, 0.2257], ["Ga", 0.6667, 0.3333, 0.2257], ["Ga", 0.8333, 0.6667, 0.2257], ["Ga", 0.8333, 0.1667, 0.2257], ["N", 0.1667, 0.6667, 0.2396], ["N", 0.3333, 1.0, 0.2396], ["N", 0.1667, 0.1667, 0.2396], ["N", 0.3333, 0.5, 0.2396], ["N", 0.5, 0.8333, 0.2396], ["N", 0.5, 0.3333, 0.2396], ["N", 0.6667, 0.6667, 0.2396], ["N", 0.8333, 1.0, 0.2396], ["N", 0.6667, 0.1667, 0.2396], ["N", 0.8333, 0.5, 0.2396], ["N", 0.0, 0.8333, 0.2396], ["N", 1.0, 0.3333, 0.2396], ["H", 0.3333, 1.0, 0.2618], ["H", 0.1667, 0.1667, 0.2618], ["H", 0.3333, 0.5, 0.2618], ["H", 0.5, 0.8333, 0.2618], ["H", 0.6667, 0.6667, 0.2618], ["H", 0.6667, 0.1667, 0.2618], ["H", 0.8333, 0.5, 0.2618], ["H", 0.0, 0.8333, 0.2618], ["H", 1.0, 0.3333, 0.2618], ["O", 0.5424, 0.005, 0.755], ["Hf", 0.1666, 0.4216, 0.8284], ["Hf", 0.4049, 0.348, 0.8727], ["O", 0.5029, 0.0067, 0.647], ["O", 0.6084, 0.5228, 0.7006], ["O", 0.8701, 0.4182, 0.6999], ["O", 0.8117, 0.881, 0.8618], ["O", 0.675, 0.1573, 0.9155], ["O", 0.0192, 0.8527, 0.917], ["O", 0.4848, 0.7741, 0.7745], ["O", 0.1028, 0.2826, 0.6488], ["Hf", 0.0072, 0.8091, 0.7442], ["O", 0.3691, 0.0029, 0.7997], ["O", 0.6893, 0.8516, 0.9614], ["O", 0.974, 0.418, 0.7499], ["O", 0.4515, 0.2832, 0.9078], ["O", 0.8384, 0.6451, 0.8384], ["O", 0.9553, 0.7559, 0.7871], ["O", 0.9972, 0.2971, 0.9164], ["Hf", 0.1656, 0.0216, 0.937], ["Hf", 0.1422, 0.1656, 0.6768], ["O", 0.0169, 0.3001, 0.8005], ["O", 0.1723, 0.8475, 0.9615], ["O", 0.3383, 0.1842, 0.6485], ["Hf", 0.8297, 0.8114, 0.9347], ["P", 0.8985, 0.023, 0.8777], ["O", 0.4814, 0.5326, 0.7529], ["O", 0.3456, 0.5435, 0.8126], ["O", 0.2141, 0.3048, 0.8526], ["Hf", 0.1578, 0.0779, 0.8366], ["O", 0.9942, 0.9773, 0.9618], ["O", 0.8677, 0.4398, 0.9076], ["O", 0.0498, 0.0594, 0.8753], ["Hf", 0.5133, 0.3762, 0.6697], ["O", 0.6516, 0.353, 0.648], ["O", 0.2729, 0.6596, 0.6511], ["Hf", 0.8389, 0.2945, 0.783], ["O", 0.8237, 0.1041, 0.7679], ["O", 0.2018, 0.8837, 0.6449], ["O", 0.4732, 0.8265, 0.9142], ["O", 0.0953, 0.6872, 0.6823], ["O", 0.467, 0.5507, 0.8851], ["O", 0.5025, 0.9923, 0.9586], ["O", 0.2252, 0.1682, 0.7967], ["Hf", 0.6751, 0.6566, 0.8731], ["O", 0.6471, 0.2507, 0.8001], ["O", 0.1617, 0.1974, 0.9231], ["O", 0.7327, 0.3351, 0.746], ["O", 0.6614, 0.8393, 0.6526], ["P", 0.8764, 0.4512, 0.7319], ["O", 0.4971, 0.5341, 0.9586], ["Hf", 0.0345, 0.6852, 0.8181], ["O", 0.4805, 0.2064, 0.6959], ["P", 0.1365, 0.3182, 0.9298], ["P", 0.1352, 0.5849, 0.6687], ["O", 0.8905, 0.7893, 0.7036], ["O", 0.3259, 0.9997, 0.9164], ["O", 0.2049, 0.7013, 0.8025], ["Hf", 0.844, 0.8184, 0.815], ["O", 0.3364, 0.6767, 0.9588], ["O", 0.8493, 0.0018, 0.9102], ["Hf", 0.6344, 0.9856, 0.6765], ["Hf", 0.3558, 0.0244, 0.6726], ["Hf", 0.4491, 0.6205, 0.9274], ["O", 0.8742, 0.1382, 0.8655], ["O", 0.3219, 0.3259, 0.6935], ["O", 0.1442, 0.6844, 0.911], ["O", 0.7285, 0.7988, 0.7786], ["O", 0.8014, 0.6468, 0.9043], ["O", 0.9675, 0.5007, 0.9606], ["O", 0.6646, 0.3097, 0.9604], ["O", 0.7329, 0.1474, 0.7044], ["O", 0.3719, 0.1903, 0.8433], ["O", 0.1216, 0.3298, 0.9625], ["O", 0.1943, 0.2887, 0.7499], ["Hf", 0.9374, 0.2897, 0.6806], ["O", 0.8013, 0.1489, 0.6507], ["Hf", 0.7094, 0.4324, 0.8264], ["O", 0.5475, 0.4281, 0.8028], ["O", 0.3461, 0.1521, 0.9619], ["Hf", 0.6972, 0.7089, 0.6823], ["Hf", 0.3791, 0.3517, 0.7355], ["O", 0.058, 0.4827, 0.8531], ["Hf", 0.4343, 0.2043, 0.7972], ["O", 0.9991, 0.1734, 0.7], ["Hf", 0.303, 0.8164, 0.9337], ["Hf", 0.3408, 0.8496, 0.7755], ["Hf", 0.0443, 0.1454, 0.7742], ["Hf", 0.6556, 0.9717, 0.9322], ["O", 0.833, 0.7007, 0.6501], ["O", 0.8939, 0.4814, 0.8044], ["O", 0.0894, 0.8751, 0.8357], ["Hf", 0.5713, 0.1532, 0.7269], ["O", 0.749, 0.3163, 0.8536], ["O", 0.8033, 0.1361, 0.9623], ["O", 0.6031, 0.4534, 0.8609], ["O", 0.4631, 0.9672, 0.7], ["O", 0.1321, 0.4806, 0.6904], ["O", 0.6513, 0.7532, 0.9115], ["Hf", 0.8373, 0.312, 0.9425], ["Hf", 0.9008, 0.3345, 0.8752], ["O", 0.5295, 0.5445, 0.6486], ["O", 0.9994, 0.9794, 0.7515], ["Hf", 0.6663, 0.9108, 0.7531], ["O", 0.9714, 0.0268, 0.8139], ["O", 0.8479, 0.6742, 0.9607], ["Hf", 0.024, 0.825, 0.6699], ["O", 0.4436, 0.2207, 0.7525], ["O", 0.2542, 0.4518, 0.917], ["O", 0.6402, 0.6978, 0.8297], ["O", 0.1749, 0.9964, 0.6934], ["O", 0.1976, 0.8418, 0.748], ["Hf", 0.4998, 0.1729, 0.9325], ["O", 0.0094, 0.4846, 0.6477], ["Hf", 0.9597, 0.6355, 0.9262], ["O", 0.8968, 0.5938, 0.7379], ["O", 0.6586, 0.8516, 0.7097], ["O", 0.0175, 0.9916, 0.6498], ["Hf", 0.5216, 0.6147, 0.7921]]}, "structure_after_r2scan": {"lattice_angstrom": [[9.567, 5.524, 0.0], [-9.567, 5.524, 0.0], [0.0, 0.0, 46.032]], "sites_fractional": [["Ga", 0.9989, 0.4989, 0.6074], ["Ga", 0.1745, 0.8407, 0.6062], ["Ga", 0.002, 0.9994, 0.6101], ["Ga", 0.1592, 0.3276, 0.6105], ["Ga", 0.3262, 0.6646, 0.611], ["Ga", 0.3362, 0.1704, 0.6079], ["Ga", 0.5029, 0.507, 0.6093], ["Ga", 0.6669, 0.832, 0.6114], ["Ga", 0.5033, 0.002, 0.6072], ["Ga", 0.6664, 0.3341, 0.6093], ["Ga", 0.8323, 0.6686, 0.6096], ["Ga", 0.8309, 0.1641, 0.6103], ["N", 0.1655, 0.6677, 0.5949], ["N", 0.3403, 0.0069, 0.5935], ["N", 0.1666, 0.166, 0.5954], ["N", 0.3285, 0.4985, 0.5975], ["N", 0.4974, 0.8284, 0.5968], ["N", 0.5008, 0.3388, 0.5949], ["N", 0.6692, 0.6713, 0.5951], ["N", 0.8337, 0.9985, 0.5967], ["N", 0.6695, 0.1691, 0.5949], ["N", 0.8339, 0.5029, 0.5958], ["N", 0.0015, 0.8334, 0.5953], ["N", 0.9959, 0.3304, 0.5952], ["Ga", 0.1669, 0.6666, 0.5527], ["Ga", 0.3348, 0.0017, 0.552], ["Ga", 0.1664, 0.1665, 0.5532], ["Ga", 0.3323, 0.4995, 0.5541], ["Ga", 0.4997, 0.8318, 0.5537], ["Ga", 0.5002, 0.3343, 0.5531], ["Ga", 0.6672, 0.6677, 0.5531], ["Ga", 0.8333, 0.9997, 0.5539], ["Ga", 0.6678, 0.1677, 0.553], ["Ga", 0.8331, 0.5007, 0.5533], ["Ga", 0.9995, 0.8334, 0.5531], ["Ga", 0.9992, 0.3321, 0.5531], ["N", 0.0, 0.5, 0.5392], ["N", 0.1667, 0.8333, 0.5392], ["N", 0.0, 0.0, 0.5392], ["N", 0.1667, 0.3333, 0.5392], ["N", 0.3333, 0.6667, 0.5392], ["N", 0.3333, 0.1667, 0.5392], ["N", 0.5, 0.5, 0.5392], ["N", 0.6667, 0.8333, 0.5392], ["N", 0.5, 0.0, 0.5392], ["N", 0.6667, 0.3333, 0.5392], ["N", 0.8333, 0.6667, 0.5392], ["N", 0.8333, 0.1667, 0.5392], ["Ga", 0.0, 0.5, 0.4967], ["Ga", 0.1667, 0.8333, 0.4967], ["Ga", 0.0, 0.0, 0.4967], ["Ga", 0.1667, 0.3333, 0.4967], ["Ga", 0.3333, 0.6667, 0.4967], ["Ga", 0.3333, 0.1667, 0.4967], ["Ga", 0.5, 0.5, 0.4967], ["Ga", 0.6667, 0.8333, 0.4967], ["Ga", 0.5, 0.0, 0.4967], ["Ga", 0.6667, 0.3333, 0.4967], ["Ga", 0.8333, 0.6667, 0.4967], ["Ga", 0.8333, 0.1667, 0.4967], ["N", 0.1667, 0.6667, 0.4828], ["N", 0.3333, 1.0, 0.4828], ["N", 0.1667, 0.1667, 0.4828], ["N", 0.3333, 0.5, 0.4828], ["N", 0.5, 0.8333, 0.4828], ["N", 0.5, 0.3333, 0.4828], ["N", 0.6667, 0.6667, 0.4828], ["N", 0.8333, 1.0, 0.4828], ["N", 0.6667, 0.1667, 0.4828], ["N", 0.8333, 0.5, 0.4828], ["N", 0.0, 0.8333, 0.4828], ["N", 1.0, 0.3333, 0.4828], ["Ga", 0.1667, 0.6667, 0.4403], ["Ga", 0.3333, 1.0, 0.4403], ["Ga", 0.1667, 0.1667, 0.4403], ["Ga", 0.3333, 0.5, 0.4403], ["Ga", 0.5, 0.8333, 0.4403], ["Ga", 0.5, 0.3333, 0.4403], ["Ga", 0.6667, 0.6667, 0.4403], ["Ga", 0.8333, 1.0, 0.4403], ["Ga", 0.6667, 0.1667, 0.4403], ["Ga", 0.8333, 0.5, 0.4403], ["Ga", 0.0, 0.8333, 0.4403], ["Ga", 1.0, 0.3333, 0.4403], ["N", 0.0, 0.5, 0.4264], ["N", 0.1667, 0.8333, 0.4264], ["N", 0.0, 0.0, 0.4264], ["N", 0.1667, 0.3333, 0.4264], ["N", 0.3333, 0.6667, 0.4264], ["N", 0.3333, 0.1667, 0.4264], ["N", 0.5, 0.5, 0.4264], ["N", 0.6667, 0.8333, 0.4264], ["N", 0.5, 0.0, 0.4264], ["N", 0.6667, 0.3333, 0.4264], ["N", 0.8333, 0.6667, 0.4264], ["N", 0.8333, 0.1667, 0.4264], ["Ga", 0.0, 0.5, 0.3838], ["Ga", 0.1667, 0.8333, 0.3838], ["Ga", 0.0, 0.0, 0.3838], ["Ga", 0.1667, 0.3333, 0.3838], ["Ga", 0.3333, 0.6667, 0.3838], ["Ga", 0.3333, 0.1667, 0.3838], ["Ga", 0.5, 0.5, 0.3838], ["Ga", 0.6667, 0.8333, 0.3838], ["Ga", 0.5, 0.0, 0.3838], ["Ga", 0.6667, 0.3333, 0.3838], ["Ga", 0.8333, 0.6667, 0.3838], ["Ga", 0.8333, 0.1667, 0.3838], ["N", 0.1667, 0.6667, 0.3699], ["N", 0.3333, 1.0, 0.3699], ["N", 0.1667, 0.1667, 0.3699], ["N", 0.3333, 0.5, 0.3699], ["N", 0.5, 0.8333, 0.3699], ["N", 0.5, 0.3333, 0.3699], ["N", 0.6667, 0.6667, 0.3699], ["N", 0.8333, 1.0, 0.3699], ["N", 0.6667, 0.1667, 0.3699], ["N", 0.8333, 0.5, 0.3699], ["N", 0.0, 0.8333, 0.3699], ["N", 1.0, 0.3333, 0.3699], ["H", 0.3333, 1.0, 0.3478], ["H", 0.1667, 0.1667, 0.3478], ["H", 0.3333, 0.5, 0.3478], ["H", 0.5, 0.8333, 0.3478], ["H", 0.6667, 0.6667, 0.3478], ["H", 0.6667, 0.1667, 0.3478], ["H", 0.8333, 0.5, 0.3478], ["H", 0.0, 0.8333, 0.3478], ["H", 1.0, 0.3333, 0.3478], ["Ga", 0.999, 0.5018, 0.0007], ["Ga", 0.1669, 0.8337, 0.0009], ["Ga", 0.9994, 0.997, 0.0009], ["Ga", 0.1641, 0.3325, 0.0015], ["Ga", 0.334, 0.665, 0.9986], ["Ga", 0.3362, 0.1662, 0.0013], ["Ga", 0.5005, 0.5038, 0.9974], ["Ga", 0.6695, 0.8335, 0.0009], ["Ga", 0.5008, 0.9982, 0.9996], ["Ga", 0.6657, 0.3324, 0.0008], ["Ga", 0.8356, 0.666, 0.0007], ["Ga", 0.8306, 0.1601, 0.002], ["N", 0.1678, 0.6658, 0.0135], ["N", 0.3358, 0.9988, 0.0145], ["N", 0.1675, 0.1663, 0.0136], ["N", 0.3326, 0.4991, 0.0133], ["N", 0.5009, 0.8317, 0.0135], ["N", 0.501, 0.3375, 0.0131], ["N", 0.6677, 0.6658, 0.0136], ["N", 0.8354, 0.9983, 0.0152], ["N", 0.6647, 0.1647, 0.0145], ["N", 0.8313, 0.4985, 0.0145], ["N", 0.0012, 0.8321, 0.015], ["N", 0.9964, 0.3325, 0.0143], ["Ga", 0.1673, 0.6667, 0.0561], ["Ga", 0.334, 0.9996, 0.0565], ["Ga", 0.1667, 0.1664, 0.0564], ["Ga", 0.334, 0.5006, 0.0559], ["Ga", 0.4999, 0.8332, 0.056], ["Ga", 0.5005, 0.3349, 0.0559], ["Ga", 0.6666, 0.6662, 0.056], ["Ga", 0.8336, 0.9995, 0.0571], ["Ga", 0.6658, 0.1661, 0.0566], ["Ga", 0.833, 0.4999, 0.0566], ["Ga", 0.0001, 0.833, 0.0568], ["Ga", 0.9993, 0.3335, 0.0566], ["N", 0.0, 0.5, 0.0703], ["N", 0.1667, 0.8333, 0.0703], ["N", 0.0, 0.0, 0.0703], ["N", 0.1667, 0.3333, 0.0703], ["N", 0.3333, 0.6667, 0.0703], ["N", 0.3333, 0.1667, 0.0703], ["N", 0.5, 0.5, 0.0703], ["N", 0.6667, 0.8333, 0.0703], ["N", 0.5, 0.0, 0.0703], ["N", 0.6667, 0.3333, 0.0703], ["N", 0.8333, 0.6667, 0.0703], ["N", 0.8333, 0.1667, 0.0703], ["Ga", 0.0, 0.5, 0.1128], ["Ga", 0.1667, 0.8333, 0.1128], ["Ga", 0.0, 0.0, 0.1128], ["Ga", 0.1667, 0.3333, 0.1128], ["Ga", 0.3333, 0.6667, 0.1128], ["Ga", 0.3333, 0.1667, 0.1128], ["Ga", 0.5, 0.5, 0.1128], ["Ga", 0.6667, 0.8333, 0.1128], ["Ga", 0.5, 0.0, 0.1128], ["Ga", 0.6667, 0.3333, 0.1128], ["Ga", 0.8333, 0.6667, 0.1128], ["Ga", 0.8333, 0.1667, 0.1128], ["N", 0.1667, 0.6667, 0.1267], ["N", 0.3333, 1.0, 0.1267], ["N", 0.1667, 0.1667, 0.1267], ["N", 0.3333, 0.5, 0.1267], ["N", 0.5, 0.8333, 0.1267], ["N", 0.5, 0.3333, 0.1267], ["N", 0.6667, 0.6667, 0.1267], ["N", 0.8333, 1.0, 0.1267], ["N", 0.6667, 0.1667, 0.1267], ["N", 0.8333, 0.5, 0.1267], ["N", 0.0, 0.8333, 0.1267], ["N", 1.0, 0.3333, 0.1267], ["Ga", 0.1667, 0.6667, 0.1693], ["Ga", 0.3333, 1.0, 0.1693], ["Ga", 0.1667, 0.1667, 0.1693], ["Ga", 0.3333, 0.5, 0.1693], ["Ga", 0.5, 0.8333, 0.1693], ["Ga", 0.5, 0.3333, 0.1693], ["Ga", 0.6667, 0.6667, 0.1693], ["Ga", 0.8333, 1.0, 0.1693], ["Ga", 0.6667, 0.1667, 0.1693], ["Ga", 0.8333, 0.5, 0.1693], ["Ga", 0.0, 0.8333, 0.1693], ["Ga", 1.0, 0.3333, 0.1693], ["N", 0.0, 0.5, 0.1832], ["N", 0.1667, 0.8333, 0.1832], ["N", 0.0, 0.0, 0.1832], ["N", 0.1667, 0.3333, 0.1832], ["N", 0.3333, 0.6667, 0.1832], ["N", 0.3333, 0.1667, 0.1832], ["N", 0.5, 0.5, 0.1832], ["N", 0.6667, 0.8333, 0.1832], ["N", 0.5, 0.0, 0.1832], ["N", 0.6667, 0.3333, 0.1832], ["N", 0.8333, 0.6667, 0.1832], ["N", 0.8333, 0.1667, 0.1832], ["Ga", 0.0, 0.5, 0.2257], ["Ga", 0.1667, 0.8333, 0.2257], ["Ga", 0.0, 0.0, 0.2257], ["Ga", 0.1667, 0.3333, 0.2257], ["Ga", 0.3333, 0.6667, 0.2257], ["Ga", 0.3333, 0.1667, 0.2257], ["Ga", 0.5, 0.5, 0.2257], ["Ga", 0.6667, 0.8333, 0.2257], ["Ga", 0.5, 0.0, 0.2257], ["Ga", 0.6667, 0.3333, 0.2257], ["Ga", 0.8333, 0.6667, 0.2257], ["Ga", 0.8333, 0.1667, 0.2257], ["N", 0.1667, 0.6667, 0.2396], ["N", 0.3333, 1.0, 0.2396], ["N", 0.1667, 0.1667, 0.2396], ["N", 0.3333, 0.5, 0.2396], ["N", 0.5, 0.8333, 0.2396], ["N", 0.5, 0.3333, 0.2396], ["N", 0.6667, 0.6667, 0.2396], ["N", 0.8333, 1.0, 0.2396], ["N", 0.6667, 0.1667, 0.2396], ["N", 0.8333, 0.5, 0.2396], ["N", 0.0, 0.8333, 0.2396], ["N", 1.0, 0.3333, 0.2396], ["H", 0.3333, 1.0, 0.2618], ["H", 0.1667, 0.1667, 0.2618], ["H", 0.3333, 0.5, 0.2618], ["H", 0.5, 0.8333, 0.2618], ["H", 0.6667, 0.6667, 0.2618], ["H", 0.6667, 0.1667, 0.2618], ["H", 0.8333, 0.5, 0.2618], ["H", 0.0, 0.8333, 0.2618], ["H", 1.0, 0.3333, 0.2618], ["O", 0.5501, 0.9844, 0.7549], ["Hf", 0.1807, 0.4288, 0.8261], ["Hf", 0.4077, 0.3422, 0.8712], ["O", 0.5101, 0.0039, 0.647], ["O", 0.6268, 0.5205, 0.6999], ["O", 0.8737, 0.4084, 0.7001], ["O", 0.8168, 0.8744, 0.8617], ["O", 0.6748, 0.1566, 0.9158], ["O", 0.022, 0.8498, 0.9169], ["O", 0.4978, 0.7543, 0.7739], ["O", 0.1093, 0.2784, 0.6488], ["Hf", 0.0178, 0.7913, 0.7459], ["O", 0.3843, 0.9792, 0.8012], ["O", 0.692, 0.8511, 0.9608], ["O", 0.9796, 0.4031, 0.7494], ["O", 0.4477, 0.277, 0.9074], ["O", 0.8503, 0.6294, 0.8391], ["O", 0.9689, 0.7366, 0.7882], ["O", 0.9986, 0.2934, 0.9164], ["Hf", 0.1678, 0.0227, 0.9355], ["Hf", 0.1513, 0.1633, 0.6768], ["O", 0.0328, 0.2929, 0.7999], ["O", 0.1719, 0.8401, 0.9608], ["O", 0.3478, 0.181, 0.6485], ["Hf", 0.8318, 0.8075, 0.934], ["P", 0.9039, 0.0175, 0.8772], ["O", 0.4923, 0.5056, 0.7521], ["O", 0.3636, 0.5267, 0.8106], ["O", 0.2205, 0.3081, 0.8512], ["Hf", 0.1621, 0.0592, 0.8371], ["O", 0.9994, 0.978, 0.9613], ["O", 0.8796, 0.4402, 0.9068], ["O", 0.0557, 0.0513, 0.8755], ["Hf", 0.5243, 0.3727, 0.6703], ["O", 0.6569, 0.3428, 0.648], ["O", 0.2776, 0.6538, 0.651], ["Hf", 0.8486, 0.2793, 0.7833], ["O", 0.8352, 0.0897, 0.7683], ["O", 0.2093, 0.8801, 0.6451], ["O", 0.4794, 0.8254, 0.9141], ["O", 0.1027, 0.683, 0.6825], ["O", 0.4716, 0.5434, 0.8849], ["O", 0.5045, 0.9917, 0.9586], ["O", 0.2329, 0.1416, 0.7968], ["Hf", 0.68, 0.6473, 0.8729], ["O", 0.6577, 0.2323, 0.8012], ["O", 0.167, 0.2006, 0.9225], ["O", 0.7377, 0.3197, 0.7466], ["O", 0.6672, 0.8341, 0.6523], ["P", 0.8798, 0.4364, 0.7323], ["O", 0.4973, 0.5313, 0.9583], ["Hf", 0.0456, 0.6621, 0.8208], ["O", 0.4869, 0.2031, 0.6979], ["P", 0.1395, 0.3193, 0.9297], ["P", 0.1401, 0.5795, 0.6687], ["O", 0.8999, 0.7811, 0.7042], ["O", 0.3286, 0.9979, 0.9162], ["O", 0.2132, 0.6725, 0.8034], ["Hf", 0.8577, 0.8016, 0.8147], ["O", 0.3408, 0.6775, 0.9586], ["O", 0.8509, 0.997, 0.9096], ["Hf", 0.6406, 0.9789, 0.6765], ["Hf", 0.3642, 0.0224, 0.6727], ["Hf", 0.4531, 0.6184, 0.9267], ["O", 0.8861, 0.1362, 0.8648], ["O", 0.3318, 0.3208, 0.6934], ["O", 0.1501, 0.6836, 0.9104], ["O", 0.7429, 0.7815, 0.7776], ["O", 0.8081, 0.6427, 0.9042], ["O", 0.9688, 0.4986, 0.9607], ["O", 0.6656, 0.3105, 0.9603], ["O", 0.7396, 0.1381, 0.7046], ["O", 0.3745, 0.1763, 0.8443], ["O", 0.125, 0.3295, 0.9625], ["O", 0.2055, 0.265, 0.7497], ["Hf", 0.9433, 0.2825, 0.6809], ["O", 0.8072, 0.1433, 0.6506], ["Hf", 0.7176, 0.4181, 0.8267], ["O", 0.5557, 0.4062, 0.8026], ["O", 0.3444, 0.1481, 0.9618], ["Hf", 0.7088, 0.7053, 0.6828], ["Hf", 0.3885, 0.3253, 0.7351], ["O", 0.066, 0.4909, 0.851], ["Hf", 0.442, 0.1797, 0.7986], ["O", 0.0066, 0.1675, 0.7], ["Hf", 0.3076, 0.8157, 0.9331], ["Hf", 0.3519, 0.8267, 0.7764], ["Hf", 0.0555, 0.1287, 0.7749], ["Hf", 0.6597, 0.9738, 0.932], ["O", 0.8434, 0.7002, 0.6498], ["O", 0.9011, 0.4663, 0.8041], ["O", 0.0979, 0.8589, 0.836], ["Hf", 0.5749, 0.1363, 0.7281], ["O", 0.759, 0.3061, 0.8546], ["O", 0.8075, 0.1385, 0.9621], ["O", 0.6075, 0.4439, 0.8605], ["O", 0.4691, 0.9608, 0.6999], ["O", 0.1376, 0.4751, 0.6903], ["O", 0.6543, 0.7448, 0.911], ["Hf", 0.8377, 0.3125, 0.9418], ["Hf", 0.9184, 0.3369, 0.8747], ["O", 0.5345, 0.5355, 0.6485], ["O", 0.0094, 0.9617, 0.7526], ["Hf", 0.679, 0.8971, 0.7532], ["O", 0.9796, 0.0109, 0.8144], ["O", 0.8501, 0.6731, 0.9608], ["Hf", 0.0324, 0.8221, 0.6706], ["O", 0.4488, 0.1938, 0.7543], ["O", 0.2542, 0.4549, 0.917], ["O", 0.6544, 0.6816, 0.8288], ["O", 0.1841, 0.9947, 0.6935], ["O", 0.2084, 0.823, 0.7493], ["Hf", 0.5006, 0.1724, 0.9324], ["O", 0.0142, 0.4813, 0.6476], ["Hf", 0.9673, 0.6361, 0.9262], ["O", 0.8992, 0.5784, 0.7387], ["O", 0.6685, 0.8442, 0.7096], ["O", 0.0261, 0.9887, 0.6498], ["Hf", 0.5385, 0.596, 0.7904]]}, "definitions": "The barrier for holes is the channel's valence edge less the insulator's, and that for electrons is the insulator's conduction edge less the channel's. By our own rule, the glass's valence edge passes over one filled level for every 20 anions, which in oxides usually puts it 0.2 to 0.7 eV under the highest, and with nitrogen can put it further. Its conduction edge passes over up to as many empty levels that are spread over fewer than ten atoms.", "run_times": ["r²SCAN and HSE06 on the channel's crystal (4 atoms): 11 s on 16 vCPUs (Intel Xeon).", "melt, quench and vibrations of the glass with PET-MAD, 6 runs (110 atoms): 2,249 to 2,726 s each on 4 vCPUs (AMD EPYC).", "r²SCAN relaxation of the glass in the DFT code, 6 runs (110 atoms): 255 to 842 s each on 16 vCPUs (AMD EPYC).", "levels of the glass in the DFT code, once with HSE06 and twice with dielectric-dependent PBE0, 6 runs (110 atoms): 584 to 987 s each on 16 vCPUs (AMD EPYC, Intel Xeon).", "melt and quench of the insulator on the channel with PET-MAD, 10 runs (287 atoms): 633 to 1,623 s each on 16 vCPUs (AMD EPYC, Intel Xeon).", "r²SCAN relaxation of the stack in the DFT code, 10 runs (377 atoms): 579 to 1,246 s each on 16 vCPUs (AMD EPYC)."]}